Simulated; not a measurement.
{"material": "HfO2 with Ce on 6.25% of the cation sites, with the dopants filling adjacent cation planes in turn, normal to the polar phase's b axis, stress-free", "series": ["HfO2 with 2 Ce on cation sites, in a cell of 32 formula units, stress-free: the dopants' arrangement changes", "HfO2 with 2 X on cation sites, in a cell of 32 formula units, with the dopants filling adjacent cation planes in turn, normal to the polar phase's b axis, stress-free: the element X changes", "HfO2 with n Ce on cation sites, in a cell of 32 formula units, with the dopants filling adjacent cation planes in turn, normal to the polar phase's b axis, stress-free: the number n changes"], "method": "Plane-wave PAW DFT in our DFT code, with static nuclei, in a neutral periodic cell of 32 formula units, Hf30Ce2O64. Structures were searched with the learned potential PET-MAD, which also proposed the steps, and relaxed on r²SCAN+rVV10's forces at the k-point (¼, ¼, ¼). Values in r²SCAN, PBEsol and LDA are each relaxed again in that functional, on its own lattice, and HSE06's are single points on the r²SCAN+rVV10 structures. Energies, gaps and charges are taken on four k-points that include Γ, after a search for lower electronic states, which also tries spin in the main method, and in the others if the gap is narrow. A gap is between the last filled and the first empty level there, a defect's included. The smooth cutoff is centred at 570 eV, or 510 eV in HSE06. The cell's edges are free and its angles held. The polar phase's long axis is a, its polar and spacer layers alternate along b, and its polar axis is c. Space groups are those of the pure oxides. The starting state was tested for a plateau by relaxing its atoms further, towards 0.001 eV/Å, and then its cell if they moved, and any fall of over 0.5 meV per formula unit was kept. The reversed states and any minimum on a route weren't tested so. Coordinations are Hoppe's effective ones, with their weighted bond lengths. The dopants' and vacancies' sites aren't searched again in the reversed state, so it can differ in energy. Uniform reversal is a climbing elastic band on which the rows of anions along c are held in step, as is the ions' net shift along a and b. The atoms are otherwise free. A barrier is its top over the starting state. That top wasn't tested for a second unstable direction, so a lower way may lie beside it. The polarisation is half the charge that a reversal moves along c, by Berry phases. Those phases, and the images' and the reversed state's energies, are at (¼, ¼, ¼). The steepest slope is the field along c at which the band's own path would run downhill throughout. Nothing is relaxed in a field, so it only estimates the intrinsic coercive field. Real films switch by nuclei and moving walls, at lower fields. The free path holds no atoms, and its barrier depends on the cell's size. It was searched with PET-MAD, on which its way between the saddles rests. The other methods have only the saddle that is highest in the main one.", "known_errors": ["The checks against measurements give mean differences, for r²SCAN+rVV10 unless another method is named. Our marks were set beforehand. A value's is in brackets, and changes between compositions or stresses have to be within 50% of their size, with 80% going the right way.", "The polarisation by the tetragonal route, against spontaneous ones inferred from Y-doped HfO2 films: 12% off on 3 values (mark 20%). This met our marks.", "That polarisation, against √3 times the remanent one of (111) HfO2 films with Ce, Y or Zr: 2.1 times as large on 5 values (mark 20%); the changes are 46% off; 2 of 2 go the right way. This missed our marks. A remanent value counts only the part of a film that is polar and switches.", "The steepest slope of a uniform reversal's energy against its polarisation, on the route where it's least, against the coercive fields along c of (111) HfO2 films with Ce, Y or Zr: 7.7 times as large on 5 values (mark 50%). This missed our marks. Films switch by nuclei and moving walls.", "Barriers have no measured values. Other dopants weren't checked, nor the effects of vacancies or strain.", "VASP's r²SCAN+rVV10 differs by 4% on 22 barriers (of 74 meV per formula unit on average).", "In undoped crystals, on 24 barriers (of 106 meV per formula unit on average), the differences from the RPA are 5% for r²SCAN+rVV10, 7% for r²SCAN, 5% for PBEsol, 9% for LDA and 12% for HSE06.", "The free path is searched twice, the second time harder, and the lower sound one is kept. ", "Our DFT code warns that the Berry phases' mesh is coarse, but 2×2×4 k-points changed 15 polarisations by 0.3% at most.", "Another quasi-random arrangement of the dopants changed 48 uniform barriers by 11% on average, and 37 meV per formula unit at most."], "starting_state": {"r²SCAN+rVV10": {"a_b_c_A": [5.252, 5.047, 5.07], "volume_per_cation_site_A3": 33.6, "by_element": {"Ce": {"coordination": 6.7, "bond_A": 2.263, "bader_charge_e": 2.42}, "Hf": {"coordination": 6.8, "bond_A": 2.134, "bader_charge_e": 2.73}, "O": {"coordination": 3.4, "bond_A": 2.138, "bader_charge_e": -1.36}}, "mean_anion_shifts_from_fluorite_A": {"tetragonal_along_a": 0.349, "polar_along_c": 0.282, "antipolar_along_c": 0.284}}, "gap_eV": {"r²SCAN+rVV10": 2.42, "HSE06": 4.04}}, "uniform_reversal": {"by the tetragonal structure": {"motion": "The threefold oxygens go back through their fluorite sites, and the same layers end polar.", "barrier_meV_per_formula_unit": {"r²SCAN+rVV10": 74.4, "r²SCAN": 73.9, "PBEsol": 67.4, "LDA": 65.5, "HSE06": 68.6}, "polarisation_uC_per_cm2": {"r²SCAN+rVV10": 52.0, "r²SCAN": 49.9, "PBEsol": 52.0, "LDA": 54.4}, "steepest_slope_as_a_field_there_and_back_MV_per_cm": {"r²SCAN+rVV10": [17.8, 17.8], "r²SCAN": [17.6, 17.7], "PBEsol": [16.4, 16.5], "LDA": [17.0, 17.0]}, "reversed_state's_energy_meV_per_formula_unit": {"r²SCAN+rVV10": -0.1, "r²SCAN": -0.1, "PBEsol": -0.1, "LDA": -0.1}, "r²SCAN+rVV10": {"tetragonal_minimum": "yes", "anions'_mean_travel_against_the_cations_A": 0.563, "effective_charge_of_an_anion_over_that_travel_e": -1.94, "images": {"charge_switched_uC_per_cm2": [0.0, 6.9, 13.5, 20.3, 27.2, 33.6, 51.9, 70.4, 76.7, 83.7, 90.5, 97.1, 104.1], "energy_meV_per_formula_unit": [0.0, 8.9, 30.3, 54.7, 70.6, 74.3, 69.4, 74.4, 70.8, 54.9, 30.4, 8.8, -0.1], "largest_force_left_eV_per_A": 0.03}}, "top": {"r²SCAN+rVV10": {"a_b_c_A": [5.216, 5.076, 5.078], "volume_per_cation_site_A3": 33.61, "by_element": {"Ce": {"coordination": 7.5, "bond_A": 2.285, "bader_charge_e": 2.42}, "Hf": {"coordination": 6.4, "bond_A": 2.129, "bader_charge_e": 2.74}, "O": {"coordination": 3.2, "bond_A": 2.137, "bader_charge_e": -1.36}}, "mean_anion_shifts_from_fluorite_A": {"tetragonal_along_a": 0.281, "polar_along_c": -0.09, "antipolar_along_c": -0.055}}, "gap_eV": {"r²SCAN+rVV10": 2.71, "HSE06": 4.25}}}, "with the layers changing roles": {"motion": "The spacer layers turn polar as the polar ones turn into spacers. Halfway is the Pbcn structure, or the tetragonal one where the antipolar shift vanishes.", "barrier_meV_per_formula_unit": {"r²SCAN+rVV10": 88.5, "r²SCAN": 61.2, "PBEsol": 85.9, "LDA": 129.7, "HSE06": 47.2}, "HSE06_along_the_band": {"about": "The r²SCAN+rVV10 top is image 4, where the start is 0. HSE06 was run on each inner image whose r²SCAN+rVV10 energy over the start is positive and exceeds 80% of HSE06's at that top, and its highest counts as its top. Its own path wasn't relaxed.", "energy_by_image_meV_per_formula_unit": {"2": 33.0, "3": 47.2, "4": 43.1, "5": 17.6, "6": -0.5, "7": 17.5, "8": 43.2, "9": 47.2, "10": 32.8}}, "another_way": "In r²SCAN+rVV10 this band keeps an antipolar shift halfway, as the Pbcn structure does. A second band to the same state, begun by the tetragonal structure, has a barrier of 75.0 meV per formula unit. So this route's other values aren't for the lowest way to that state.", "polarisation_uC_per_cm2": {"r²SCAN+rVV10": 52.0, "r²SCAN": 49.9, "PBEsol": 52.0, "LDA": 54.4}, "steepest_slope_as_a_field_there_and_back_MV_per_cm": {"r²SCAN+rVV10": [17.0, 17.0], "r²SCAN": [15.6, 15.6], "PBEsol": [16.4, 16.4], "LDA": [22.0, 22.0]}, "reversed_state's_energy_meV_per_formula_unit": {"r²SCAN+rVV10": -0.1, "r²SCAN": -0.1, "PBEsol": -0.1, "LDA": -0.1}, "antipolar_shift_near_halfway_A": {"r²SCAN+rVV10": 0.39, "r²SCAN": 0.4, "PBEsol": 0.39, "LDA": 0.38}, "r²SCAN+rVV10": {"anions'_mean_travel_against_the_cations_A": 0.563, "effective_charge_of_an_anion_over_that_travel_e": -1.94, "images": {"charge_switched_uC_per_cm2": [0.0, 10.5, 21.6, 31.1, 38.1, 46.8, 52.1, 57.2, 66.0, 73.0, 82.5, 93.6, 104.1], "energy_meV_per_formula_unit": [0.0, 16.6, 55.1, 81.9, 88.7, 77.9, 69.4, 77.8, 88.6, 81.9, 54.8, 16.5, -0.1], "largest_force_left_eV_per_A": 0.04}}, "top": {"r²SCAN+rVV10": {"a_b_c_A": [5.528, 5.021, 5.144], "volume_per_cation_site_A3": 35.7, "by_element": {"Ce": {"coordination": 6.0, "bond_A": 2.235, "bader_charge_e": 2.43}, "Hf": {"coordination": 5.8, "bond_A": 2.087, "bader_charge_e": 2.74}, "O": {"coordination": 2.9, "bond_A": 2.093, "bader_charge_e": -1.36}}, "mean_anion_shifts_from_fluorite_A": {"tetragonal_along_a": 0.478, "polar_along_c": 0.087, "antipolar_along_c": 0.312}}, "gap_eV": {"r²SCAN+rVV10": 2.58, "HSE06": 4.27}}}, "across the cation planes": {"motion": "The threefold oxygens go on through a plane of cations, by the Pbcm structure. That moves charge the opposite way to the other two routes.", "barrier_meV_per_formula_unit": {"r²SCAN+rVV10": 168.3, "r²SCAN": 182.1, "PBEsol": 171.2, "LDA": 167.8, "HSE06": 199.2}, "polarisation_uC_per_cm2": {"r²SCAN+rVV10": 68.9, "r²SCAN": 70.4, "PBEsol": 69.0, "LDA": 68.6}, "steepest_slope_as_a_field_there_and_back_MV_per_cm": {"r²SCAN+rVV10": [16.9, 16.9], "r²SCAN": [17.7, 17.8], "PBEsol": [17.2, 17.2], "LDA": [17.5, 17.5]}, "reversed_state's_energy_meV_per_formula_unit": {"r²SCAN+rVV10": -0.1, "r²SCAN": -0.1, "PBEsol": -0.1, "LDA": -0.1}, "r²SCAN+rVV10": {"anions'_mean_travel_against_the_cations_A": 0.704, "effective_charge_of_an_anion_over_that_travel_e": -2.05, "images": {"charge_switched_uC_per_cm2": [0.0, 8.2, 19.6, 34.7, 51.4, 68.8, 86.3, 103.0, 118.2, 129.6, 137.7], "energy_meV_per_formula_unit": [0.0, 10.6, 44.8, 98.1, 147.8, 168.1, 147.8, 98.1, 44.6, 10.3, -0.1], "largest_force_left_eV_per_A": 0.04}}, "top": {"r²SCAN+rVV10": {"a_b_c_A": [5.282, 5.008, 4.955], "volume_per_cation_site_A3": 32.76, "by_element": {"Ce": {"coordination": 6.5, "bond_A": 2.255, "bader_charge_e": 2.4}, "Hf": {"coordination": 6.1, "bond_A": 2.113, "bader_charge_e": 2.72}, "O": {"coordination": 3.0, "bond_A": 2.107, "bader_charge_e": -1.35}}, "mean_anion_shifts_from_fluorite_A": {"tetragonal_along_a": 0.37, "polar_along_c": 0.619, "antipolar_along_c": 0.619}}, "gap_eV": {"r²SCAN+rVV10": 2.45, "HSE06": 4.03}}}}, "easiest_uniform_route": {"r²SCAN+rVV10": "by the tetragonal structure or with the layers changing roles (within 2 meV)", "r²SCAN": "with the layers changing roles", "note": "r²SCAN+rVV10 counts the second band with the layers changing roles. The other methods have only the first bands."}, "lowest_free_path_found": {"search": "PET-MAD relaxed 14 paths, towards 3 reversed states. The one that was kept, by its r²SCAN+rVV10 top, began as the route across the cation planes, taken by single rows of oxygen. It has 6 high summits in PET-MAD, of which r²SCAN+rVV10 refined 1. No path began from the second, lower band with the layers changing roles, which might have led to a lower one.", "barrier_meV_per_formula_unit": {"r²SCAN+rVV10": 61.6, "r²SCAN": 65.0, "PBEsol": 59.9, "LDA": 60.5}, "PET-MAD": {"deepest_well_on_the_way_under_both_polar_states_meV_per_formula_unit": 8}, "r²SCAN+rVV10": {"barrier_eV_per_cell": 1.97, "barrier_over_the_lowest_uniform_one": 0.83, "rows_of_oxygen_at_the_top": {"under a fifth of the way": 0, "on their way": 3, "over four fifths of the way": 5}}, "top": {"r²SCAN+rVV10": {"a_b_c_A": [5.248, 5.018, 5.073], "volume_per_cation_site_A3": 33.4, "by_element": {"Ce": {"coordination": 6.7, "bond_A": 2.263, "bader_charge_e": 2.41}, "Hf": {"coordination": 6.7, "bond_A": 2.131, "bader_charge_e": 2.73}, "O": {"coordination": 3.3, "bond_A": 2.133, "bader_charge_e": -1.35}}, "mean_anion_shifts_from_fluorite_A": {"tetragonal_along_a": 0.313, "polar_along_c": 0.823, "antipolar_along_c": 0.817}}, "gap_eV": {"r²SCAN+rVV10": 2.47, "HSE06": 4.07}}}, "changes": {"from": "HfO2 with Ce on 6.25% of the cation sites, stress-free", "the barrier to uniform reversal by the tetragonal structure, in meV per formula unit": {"r²SCAN+rVV10": 2.1, "r²SCAN": 1.8, "PBEsol": 1.7, "LDA": 2.2, "HSE06": 1.2, "methods_agree_on_the_sign": "too close to tell"}, "the barrier to uniform reversal with the layers changing roles, in meV per formula unit": {"r²SCAN+rVV10": 4.3, "r²SCAN": 4.0, "PBEsol": 3.7, "LDA": 3.7, "HSE06": 3.0, "methods_agree_on_the_sign": "yes"}, "the barrier to uniform reversal across the cation planes, in meV per formula unit": {"r²SCAN+rVV10": 4.4, "r²SCAN": 4.8, "PBEsol": 7.0, "LDA": 8.8, "HSE06": 5.0, "methods_agree_on_the_sign": "yes"}, "the barrier on the lowest free path found, in meV per formula unit": {"r²SCAN+rVV10": 4.7, "r²SCAN": 3.4, "PBEsol": 3.3, "LDA": 4.8, "HSE06": 3.0, "methods_agree_on_the_sign": "yes"}, "the polarisation that reverses by the tetragonal structure, in μC/cm²": {"r²SCAN+rVV10": 0.3, "r²SCAN": 0.2, "PBEsol": 0.2, "LDA": 0.3, "methods_agree_on_the_sign": "too close to tell"}, "the polarisation that reverses across the cation planes, in μC/cm²": {"r²SCAN+rVV10": -0.3, "r²SCAN": -0.2, "PBEsol": -0.3, "LDA": -0.4, "methods_agree_on_the_sign": "too close to tell"}}, "r²SCAN+rVV10_structure_at_the_top_by_the_tetragonal_structure": {"cell_A": [[10.432, 0.0, 0.0], [0.0, 10.151, 0.0], [0.0, 0.0, 10.156]], "fractional_positions": {"Ce": "0.9991 0.0003 0.0201; 0.9991 0.0003 0.5201", "Hf": "0.0044 0.2527 0.2718; 0.0044 0.2527 0.7718; 0.9977 0.5018 0.0229; 0.9977 0.5018 0.5229; 0.0043 0.7444 0.2736; 0.0043 0.7444 0.7736; 0.2587 0.0048 0.2750; 0.2587 0.0048 0.7750; 0.2484 0.2527 0.0229; 0.2484 0.2527 0.5229; 0.2563 0.5042 0.2754; 0.2563 0.5042 0.7754; 0.2473 0.7493 0.0261; 0.2473 0.7493 0.5261; 0.4964 0.0024 0.0255; 0.4964 0.0024 0.5255; 0.5058 0.2489 0.2762; 0.5058 0.2489 0.7762; 0.4964 0.5025 0.0266; 0.4964 0.5025 0.5266; 0.5049 0.7493 0.2768; 0.5049 0.7493 0.7768; 0.7506 0.0009 0.2738; 0.7506 0.0009 0.7738; 0.7459 0.2483 0.0262; 0.7459 0.2483 0.5262; 0.7552 0.5008 0.2749; 0.7552 0.5008 0.7749; 0.7437 0.7463 0.0234; 0.7437 0.7463 0.5234", "O": "0.1541 0.1218 0.1448; 0.1113 0.1313 0.3884; 0.1541 0.1218 0.6448; 0.1113 0.1313 0.8884; 0.0933 0.3646 0.1346; 0.1575 0.3761 0.3901; 0.0933 0.3646 0.6346; 0.1575 0.3761 0.8901; 0.1511 0.6133 0.1427; 0.1025 0.6239 0.3963; 0.1511 0.6133 0.6427; 0.1025 0.6239 0.8963; 0.1022 0.8571 0.1430; 0.1572 0.8720 0.3897; 0.1022 0.8571 0.6430; 0.1572 0.8720 0.8897; 0.4008 0.1327 0.1490; 0.3556 0.1317 0.3997; 0.4008 0.1327 0.6490; 0.3556 0.1317 0.8997; 0.3443 0.3878 0.1356; 0.4081 0.3844 0.3864; 0.3443 0.3878 0.6356; 0.4081 0.3844 0.8864; 0.4001 0.6348 0.1453; 0.3526 0.6324 0.3959; 0.4001 0.6348 0.6453; 0.3526 0.6324 0.8959; 0.3446 0.8888 0.1319; 0.4065 0.8858 0.3831; 0.3446 0.8888 0.6319; 0.4065 0.8858 0.8831; 0.6472 0.1167 0.1420; 0.6023 0.1173 0.3928; 0.6472 0.1167 0.6420; 0.6023 0.1173 0.8928; 0.5934 0.3645 0.1350; 0.6586 0.3647 0.3846; 0.5934 0.3645 0.6350; 0.6586 0.3647 0.8846; 0.6493 0.6173 0.1462; 0.6016 0.6184 0.3963; 0.6493 0.6173 0.6462; 0.6016 0.6184 0.8963; 0.5927 0.8658 0.1382; 0.6532 0.8662 0.3887; 0.5927 0.8658 0.6382; 0.6532 0.8662 0.8887; 0.8915 0.1385 0.1528; 0.8495 0.1307 0.3966; 0.8915 0.1385 0.6528; 0.8495 0.1307 0.8966; 0.8430 0.3885 0.1316; 0.9085 0.3845 0.3831; 0.8430 0.3885 0.6316; 0.9085 0.3845 0.8831; 0.9006 0.6305 0.1476; 0.8512 0.6263 0.3999; 0.9006 0.6305 0.6476; 0.8512 0.6263 0.8999; 0.8388 0.8825 0.1322; 0.8979 0.8768 0.3741; 0.8388 0.8825 0.6322; 0.8979 0.8768 0.8741"}}, "run_times": ["tighter r²SCAN+rVV10 relaxations of the phases in our DFT code, 5 runs (96 atoms): 77 to 303 s each on 8 vCPUs (Intel Xeon).", "one route's r²SCAN+rVV10 relaxations and elastic bands in our DFT code, with starts and steps from PET-MAD, 4 runs (96 atoms): 1,217 to 1,703 s each on 8 vCPUs (AMD EPYC, Intel Xeon).", "a search for paths with PET-MAD, and its r²SCAN+rVV10 saddles in our DFT code, 2 runs (96 atoms): 1,103 to 1,917 s each on 16 vCPUs (Intel Xeon).", "r²SCAN+rVV10 single points in our DFT code, with a search for lower electronic states and Bader charges (96 atoms): 2,813 s on 8 vCPUs (Intel Xeon).", "the phases, bands and saddle relaxed again in r²SCAN, in our DFT code, with steps from PET-MAD (96 atoms): 3,268 s on 8 vCPUs (Intel Xeon).", "tighter r²SCAN relaxations of the phases in our DFT code (96 atoms): 628 s on 8 vCPUs (Intel Xeon).", "r²SCAN single points in our DFT code, with a search for lower electronic states (96 atoms): 1,855 s on 8 vCPUs (Intel Xeon).", "the phases, bands and saddle relaxed again in PBEsol, in our DFT code, with steps from PET-MAD (96 atoms): 2,610 s on 8 vCPUs (Intel Xeon).", "tighter PBEsol relaxations of the phases in our DFT code (96 atoms): 603 s on 8 vCPUs (Intel Xeon).", "PBEsol single points in our DFT code, with a search for lower electronic states (96 atoms): 1,607 s on 8 vCPUs (Intel Xeon).", "the phases, bands and saddle relaxed again in LDA, in our DFT code, with steps from PET-MAD (96 atoms): 1,869 s on 8 vCPUs (Intel Xeon).", "tighter LDA relaxations of the phases in our DFT code (96 atoms): 230 s on 8 vCPUs (Intel Xeon).", "LDA single points in our DFT code, with a search for lower electronic states (96 atoms): 839 s on 8 vCPUs (Intel Xeon).", "HSE06 single points in our DFT code, with a search for lower electronic states (96 atoms): 9,971 s on 16 vCPUs (Intel Xeon).", "r²SCAN+rVV10 single points in our DFT code, with a search for lower electronic states and Berry phases (96 atoms): 2,933 s on 16 vCPUs (Intel Xeon).", "r²SCAN single points in our DFT code, with a search for lower electronic states and Berry phases (96 atoms): 6,919 s on 8 vCPUs (Intel Xeon).", "PBEsol single points in our DFT code, with a search for lower electronic states and Berry phases (96 atoms): 3,415 s on 8 vCPUs (Intel Xeon).", "LDA single points in our DFT code, with a search for lower electronic states and Berry phases (96 atoms): 2,104 s on 8 vCPUs (Intel Xeon).", "r²SCAN+rVV10 single points in our DFT code, with a search for lower electronic states (96 atoms): 318 s on 16 vCPUs (Intel Xeon).", "HSE06 single points in our DFT code, with a search for lower electronic states (96 atoms): 114 s on one H100."]}